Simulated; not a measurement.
{"formula": "Rb3AgCr2O8", "space_group": "P-3m1", "property": "band gap", "method": {"name": "HSE06, without phonons or spin–orbit coupling, but for the values that name the coupling", "program": "dft", "known_error": "We have no test on chromates, and in our tests on 35 oxides of other early transition metals with wide gaps, HSE06 lay 1.0 eV above the measured edge of absorption on average."}, "notes": ["The chromate ion also absorbs light below this gap, by an excitation within the ion, so the gap is no edge of absorption."], "values": {"band_gap_eV": 3.9, "gap_type": "indirect", "valence_top_at": "Γ", "conduction_bottom_at": "M", "least_direct_gap_eV": 3.94, "least_direct_gap_at": "L", "band_gap_with_spin_orbit_eV": 3.84}, "structure": {"cell": {"a": 5.943, "c": 7.781}, "sites": [["Rb", "1a", 0, 0, 0], ["Rb", "2d", "1/3", "2/3", 0.3362], ["Ag", "1b", 0, 0, 0.5], ["Cr", "2d", "1/3", "2/3", 0.7711], ["O", "2d", "1/3", "2/3", 0.9793], ["O", "6i", 0.1826, 0.8174, 0.697]], "relaxed_in": "r²SCAN", "starting_structure": "a calculated one from the Alexandria database"}, "ground_state": {"method": "r²SCAN", "program": "dft", "energy_above_hull_meV_per_atom": 0, "band_gap_eV": 2.66, "magnetic_order": "none"}, "notes_on_the_results": {"notes": ["The gap with spin–orbit coupling is HSE06's, less the 0.06 eV that the coupling takes from the gap in r²SCAN on this structure."]}, "run_times": {"this_property": ["HSE06 single point with band energies (14 atoms, 36 k-points, bands at 3 k-points): 12 s on 16 vCPUs (AMD EPYC).", "r²SCAN+SOC single point with band energies (14 atoms, 36 k-points, with a search for the band edges over many further k-points): 12 s on 16 vCPUs (Intel Xeon).", "Together these used 6.4 vCPU-minutes.", "Of these, the runs added for a study of the band edges with spin–orbit coupling (methods run: r²SCAN+SOC) used 3.2 vCPU-minutes.", "A calculation may also rest on runs that weren't added for it."]}}